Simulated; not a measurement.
{"material": "amorphous Al₀.₅Mg₀.₅O₀.₉₁N₀.₂₃ on monolayer WS₂", "family": "amorphous insulators on monolayer channels", "design": {"channel": "WS2", "host": "Mg", "guest": "Al", "share": 0.5, "nitrogen": 0.2}, "what": "one periodic stack of amorphous Al₀.₅Mg₀.₅O₀.₉₁N₀.₂₃ and monolayer WS₂, with two interfaces", "formula": "Al34Mg34W12H8N16O65S24", "method": "A stack is periodic, with one perfect trigonal prismatic sheet of 12 formula units between the two faces of a film of the insulator. The film was melted and quenched alone by the learned potential PET-MAD, with every mass set to 25 u, and four hydrogens on each face, which extra anions balance (two H₂O in an oxide). Restraints kept it within 21 Å, the anions apart, and each hydrogen on an anion near its face. That potential, with D3's dispersion, laid the sheet on the film and set the stack's height. Then r²SCAN+rVV10 relaxed its atoms for up to about eight steps at Γ, and r²SCAN at one other k-point lined up the sheet and the film's middle by the potentials at their atoms. The insulator's edges are medians over 6 cells of the glass alone, which PET-MAD quenched and r²SCAN relaxed. They are from PBE0 with 1/ε∞ of exact exchange, in one snapshot of PET-MAD's zero-point and 300 K vibrations. The sheet is cut from the 2H crystal, as r²SCAN+rVV10 relaxes that. Its edges are the free sheet's in HSE06, each moved as spin–orbit coupling moves r²SCAN's. The code is our DFT code, but for the crystal, the spin–orbit shifts and the glass's ε∞, which are VASP's.", "check_against_measurements": {"summary": "This method failed its check, against 20 barriers for holes by photoemission on MoS₂ and WS₂ of one or more layers. A change of insulator was 1.31 eV off (root mean square), where 0.5 was allowed and predicting no change gives 1.28. The values were 1.0 eV off, and the worst, one each of TiO₂ and ZnO, 2.5 eV. Three changes of channel on silica were 0.95 eV off, against 0.57. Six conduction edges by internal photoemission were from 0.4 eV too low to 1.4 eV too high. These figures are from before hydrogen was tethered to the anions in the melt. The channel's gap, which the barrier for electrons subtracts, is unchecked, as are the density, the permittivity and the bonds.", "properties": {}}, "caveats": ["The barriers rest on the dipoles of the film's faces, which the potential and the assumed amount of hydrogen set, and the standard errors leave that out. The potential feels no long-range field, and nothing keeps a film unpolarised. So a stack's barriers are for the film's middle, between faces whose own can differ by 2 eV. An insulator that is grown on a sheet may meet it quite differently, and its screening of the sheet's gap isn't included.", "A stack has a gap if r²SCAN gives it over 0.3 eV at its one k-point. The others are averaged in, and the mean is unsound if they are the majority.", "By our own rule, a cell is partly crystallised if its cations' strongest Bragg peak is over half a perfect crystal's. Glassy ones have 0.15 to 0.4 of it, and some lie between.", "The hybrid's gaps of these glasses can miss those of real films by about 2 eV either way. Silica's is 9.9 eV against a measured 8.9 (Afanas'ev and Stesmans, 2000).", "The quick quench leaves defects in some films, such as molecules of water, or silicon with under four anions."], "against_photoemission": "This very pair wasn't compared. In the check's Al₂O₃ on monolayer WS₂, the barrier for holes is 0.32 eV above one group's measured value. Nitrogen moves the valence edge, and this design may miss by another amount.", "this_stack": {"electron_barrier_ev": 2.147, "hole_barrier_ev": 0.79, "r2scan_gap_at_one_k_point_ev": 1.53}, "mean_of_all_stacks": {"electron_barrier_ev": 2.259, "hole_barrier_ev": 0.674, "percent_with_a_gap": 93.75}, "partly_crystallised": false, "strongest_bragg_peak_of_the_cations": 0.302, "closest_pair_across_without_hydrogen": {"atoms": "S–O", "angstrom": 2.86}, "hydrogens_on_no_anion": 0, "oxygens_with_two_or_more_hydrogens": 0, "quench_ps": 15.3, "structure_from_learned_potential": {"lattice_angstrom": [[10.97, 0.0, 0.0], [-5.485, 9.5, 0.0], [0.0, 0.0, 25.004]], "sites_fractional": [["W", 0.2118, 0.6782, 0.0647], ["S", 0.8773, 0.3461, 0.0026], ["S", 0.8797, 0.3468, 0.1278], ["W", 0.3786, 0.0127, 0.0653], ["S", 0.0454, 0.6795, 0.0026], ["S", 0.0464, 0.6786, 0.1279], ["W", 0.2123, 0.1803, 0.0639], ["S", 0.8823, 0.8487, 0.0011], ["S", 0.8777, 0.8465, 0.1272], ["W", 0.3774, 0.5109, 0.0622], ["S", 0.0447, 0.1794, 0.0016], ["S", 0.0452, 0.1801, 0.1265], ["W", 0.5469, 0.8479, 0.0627], ["S", 0.21, 0.5125, 0.001], ["S", 0.2134, 0.5119, 0.1261], ["W", 0.5459, 0.3482, 0.0647], ["S", 0.2127, 0.0119, 0.0026], ["S", 0.2123, 0.0154, 0.1267], ["W", 0.7169, 0.6794, 0.0622], ["S", 0.3791, 0.3449, 0.0007], ["S", 0.3784, 0.3485, 0.1263], ["W", 0.8784, 0.0129, 0.0643], ["S", 0.5467, 0.68, 0.9997], ["S", 0.5498, 0.6789, 0.1205], ["W", 0.7125, 0.1797, 0.0658], ["S", 0.3772, 0.8455, 0.0023], ["S", 0.3806, 0.845, 0.1266], ["W", 0.8778, 0.5126, 0.065], ["S", 0.547, 0.1811, 0.0045], ["S", 0.5443, 0.1803, 0.1279], ["W", 0.0456, 0.8462, 0.0654], ["S", 0.7132, 0.5111, 0.0008], ["S", 0.7119, 0.5144, 0.1269], ["W", 0.0449, 0.3463, 0.0641], ["S", 0.7131, 0.0162, 0.0019], ["S", 0.711, 0.0105, 0.127], ["Mg", 0.0777, 0.5091, 0.707], ["O", 0.1234, 0.4952, 0.6161], ["Al", 0.6541, 0.7553, 0.8512], ["Al", 0.8125, 0.5933, 0.833], ["O", 0.8508, 0.398, 0.6787], ["N", 0.3338, 0.8767, 0.8155], ["O", 0.9315, 0.3623, 0.787], ["Mg", 0.2818, 0.4014, 0.7305], ["O", 0.3448, 0.9488, 0.4625], ["N", 0.7353, 0.4022, 0.8392], ["O", 0.438, 0.3182, 0.3386], ["Al", 0.0796, 0.0828, 0.4353], ["O", 0.6058, 0.3886, 0.6053], ["Al", 0.8948, 0.9468, 0.7552], ["O", 0.9038, 0.6835, 0.2527], ["O", 0.4522, 0.1859, 0.8088], ["O", 0.0839, 0.9763, 0.6341], ["Al", 0.8214, 0.2968, 0.3], ["O", 0.6966, 0.9017, 0.8891], ["Al", 0.8381, 0.848, 0.3868], ["N", 0.7919, 0.6031, 0.7473], ["O", 0.5524, 0.4809, 0.2508], ["N", 0.995, 0.8967, 0.4229], ["Al", 0.6517, 0.6495, 0.7417], ["O", 0.5823, 0.9317, 0.3724], ["O", 0.1279, 0.6807, 0.4606], ["Al", 0.1656, 0.3616, 0.6366], ["Mg", 0.1387, 0.8338, 0.4112], ["O", 0.4354, 0.0198, 0.9032], ["Al", 0.4954, 0.2281, 0.5638], ["O", 0.083, 0.2026, 0.6008], ["O", 0.2786, 0.2172, 0.7409], ["O", 0.4386, 0.6662, 0.2204], ["N", 0.3799, 0.2927, 0.5413], ["O", 0.9431, 0.477, 0.2869], ["O", 0.9345, 0.2763, 0.8811], ["O", 0.119, 0.7421, 0.5798], ["Al", 0.3438, 0.0351, 0.8472], ["Mg", 0.8074, 0.3377, 0.5062], ["N", 0.1807, 0.0455, 0.8632], ["O", 0.9382, 0.2254, 0.2938], ["O", 0.9539, 0.095, 0.7973], ["Mg", 0.7243, 0.4858, 0.673], ["Al", 0.9571, 0.0818, 0.3186], ["Al", 0.2288, 0.676, 0.5957], ["Al", 0.5888, 0.3811, 0.2942], ["O", 0.2669, 0.4014, 0.2763], ["Al", 0.6966, 0.7429, 0.6109], ["O", 0.7282, 0.8108, 0.7806], ["O", 0.2131, 0.3793, 0.816], ["Al", 0.5692, 0.8425, 0.4318], ["O", 0.8068, 0.6638, 0.629], ["Mg", 0.8835, 0.8938, 0.5123], ["Al", 0.7937, 0.2785, 0.8458], ["O", 0.8453, 0.7016, 0.5186], ["N", 0.2358, 0.8823, 0.2443], ["Al", 0.4565, 0.4349, 0.5929], ["Al", 0.4624, 0.304, 0.7575], ["O", 0.1784, 0.5743, 0.8528], ["O", 0.3032, 0.0116, 0.3517], ["Al", 0.6126, 0.8493, 0.3165], ["O", 0.548, 0.9259, 0.2725], ["Mg", 0.1615, 0.1757, 0.807], ["Al", 0.1655, 0.9261, 0.3031], ["Mg", 0.7863, 0.4061, 0.7564], ["Mg", 0.6641, 0.2068, 0.6714], ["O", 0.8826, 0.0215, 0.6933], ["Mg", 0.7052, 0.0483, 0.5572], ["N", 0.5853, 0.6037, 0.5601], ["Mg", 0.4244, 0.6044, 0.5066], ["O", 0.0807, 0.326, 0.6996], ["O", 0.6952, 0.7784, 0.432], ["Mg", 0.904, 0.1987, 0.7371], ["Mg", 0.9969, 0.6583, 0.5172], ["O", 0.2673, 0.1954, 0.4292], ["Al", 0.3803, 0.1776, 0.3828], ["Al", 0.4404, 0.5434, 0.2639], ["Al", 0.8918, 0.6029, 0.3148], ["Al", 0.9838, 0.7332, 0.7545], ["N", 0.2872, 0.6026, 0.7418], ["Mg", 0.5291, 0.0724, 0.7682], ["N", 0.6351, 0.238, 0.2823], ["N", 0.7186, 0.4996, 0.3483], ["Mg", 0.4112, 0.964, 0.6352], ["Al", 0.3222, 0.5815, 0.811], ["Mg", 0.2914, 0.7941, 0.7286], ["Al", 0.31, 0.7787, 0.4795], ["O", 0.7125, 0.6439, 0.8677], ["O", 0.0571, 0.7553, 0.3381], ["Al", 0.5241, 0.0753, 0.4657], ["N", 0.0023, 0.6984, 0.8249], ["Mg", 0.209, 0.1166, 0.5747], ["O", 0.544, 0.1913, 0.4075], ["Mg", 0.8936, 0.8479, 0.2565], ["O", 0.4988, 0.6522, 0.3257], ["Al", 0.7459, 0.5608, 0.5679], ["Al", 0.3433, 0.3402, 0.4775], ["Al", 0.9727, 0.2998, 0.3968], ["O", 0.4899, 0.4822, 0.4455], ["O", 0.9699, 0.339, 0.464], ["O", 0.5976, 0.3082, 0.7182], ["O", 0.3733, 0.9955, 0.7093], ["N", 0.7975, 0.9246, 0.5865], ["O", 0.3485, 0.7668, 0.6475], ["Mg", 0.919, 0.3961, 0.6071], ["O", 0.0686, 0.0192, 0.2898], ["O", 0.366, 0.0868, 0.5993], ["Mg", 0.8346, 0.0715, 0.8605], ["O", 0.8601, 0.4913, 0.5587], ["O", 0.0327, 0.9125, 0.7451], ["N", 0.8, 0.8948, 0.3198], ["Mg", 0.6872, 0.5932, 0.4686], ["O", 0.4755, 0.7, 0.8427], ["O", 0.6725, 0.1032, 0.8348], ["Mg", 0.1107, 0.4378, 0.2945], ["Mg", 0.4106, 0.6403, 0.6749], ["O", 0.6219, 0.7352, 0.6788], ["O", 0.8649, 0.2395, 0.56], ["O", 0.5972, 0.1936, 0.519], ["Mg", 0.5144, 0.0396, 0.3263], ["O", 0.0452, 0.0904, 0.5032], ["Mg", 0.6827, 0.958, 0.6735], ["Mg", 0.3132, 0.6355, 0.3571], ["Mg", 0.0209, 0.7722, 0.637], ["O", 0.6958, 0.101, 0.7262], ["O", 0.1316, 0.4495, 0.3748], ["O", 0.495, 0.4857, 0.7569], ["Al", 0.1716, 0.7269, 0.8377], ["O", 0.9957, 0.1471, 0.3877], ["N", 0.3866, 0.6973, 0.436], ["O", 0.234, 0.6417, 0.2855], ["Mg", 0.5319, 0.5165, 0.3702], ["O", 0.3346, 0.708, 0.5394], ["O", 0.0817, 0.7042, 0.7043], ["O", 0.2378, 0.4149, 0.4956], ["Al", 0.7111, 0.3679, 0.3982], ["O", 0.6103, 0.0472, 0.6232], ["Mg", 0.2161, 0.0379, 0.7011], ["Mg", 0.5201, 0.9095, 0.8659], ["O", 0.7551, 0.4524, 0.4586], ["O", 0.8158, 0.2943, 0.3723], ["Mg", 0.0848, 0.6733, 0.2487], ["Mg", 0.0369, 0.26, 0.5257], ["Mg", 0.3716, 0.7997, 0.2405], ["O", 0.6134, 0.9781, 0.4805], ["Al", 0.9565, 0.032, 0.6282], ["Al", 0.0653, 0.3938, 0.8367], ["N", 0.3523, 0.444, 0.6467], ["Mg", 0.1619, 0.5124, 0.4517], ["H", 0.2437, 0.943, 0.2124], ["H", 0.2722, 0.3209, 0.2888], ["H", 0.5072, 0.6926, 0.192], ["H", 0.608, 0.1956, 0.2448], ["H", 0.0946, 0.9467, 0.86], ["H", 0.4841, 0.0928, 0.9295], ["H", 0.6322, 0.3576, 0.8495], ["H", 0.1813, 0.0736, 0.9021]]}, "structure_after_r2scan": {"lattice_angstrom": [[10.97, 0.0, 0.0], [-5.485, 9.5, 0.0], [0.0, 0.0, 25.004]], "sites_fractional": [["W", 0.2627, 0.697, 0.0616], ["S", 0.9283, 0.3655, 0.9993], ["S", 0.9312, 0.3661, 0.1253], ["W", 0.4297, 0.0317, 0.0622], ["S", 0.0961, 0.6986, 0.9992], ["S", 0.0962, 0.6971, 0.1249], ["W", 0.2632, 0.1993, 0.0615], ["S", 0.9319, 0.8664, 0.9985], ["S", 0.929, 0.8651, 0.1248], ["W", 0.4294, 0.5313, 0.0606], ["S", 0.0959, 0.1982, 0.9984], ["S", 0.0964, 0.1991, 0.1242], ["W", 0.5978, 0.8657, 0.0613], ["S", 0.2623, 0.5315, 0.998], ["S", 0.2617, 0.5292, 0.1234], ["W", 0.5967, 0.3667, 0.0619], ["S", 0.2631, 0.0313, 0.9998], ["S", 0.2636, 0.0341, 0.1243], ["W", 0.7655, 0.6982, 0.0604], ["S", 0.4302, 0.3648, 0.9981], ["S", 0.4292, 0.3662, 0.1242], ["W", 0.9297, 0.032, 0.0617], ["S", 0.5976, 0.6992, 0.9978], ["S", 0.6006, 0.698, 0.1214], ["W", 0.7644, 0.1992, 0.0629], ["S", 0.4299, 0.8644, 0.9995], ["S", 0.4298, 0.8641, 0.1244], ["W", 0.9289, 0.5313, 0.0621], ["S", 0.5983, 0.1997, 0.0006], ["S", 0.5962, 0.1996, 0.1251], ["W", 0.0967, 0.8655, 0.0624], ["S", 0.7636, 0.5307, 0.9982], ["S", 0.7629, 0.5324, 0.1247], ["W", 0.0956, 0.365, 0.0611], ["S", 0.7639, 0.0341, 0.9993], ["S", 0.7635, 0.0311, 0.1251], ["Mg", 0.0635, 0.5049, 0.7081], ["O", 0.1091, 0.4913, 0.6172], ["Al", 0.6372, 0.7483, 0.8538], ["Al", 0.7965, 0.5886, 0.8349], ["O", 0.8363, 0.3941, 0.6799], ["N", 0.3178, 0.8707, 0.8192], ["O", 0.9153, 0.3551, 0.7889], ["Mg", 0.2657, 0.3949, 0.7315], ["O", 0.3339, 0.9448, 0.4632], ["N", 0.7196, 0.3965, 0.8414], ["O", 0.429, 0.3127, 0.338], ["Al", 0.0696, 0.0769, 0.4354], ["O", 0.5936, 0.3845, 0.6064], ["Al", 0.8785, 0.9411, 0.7567], ["O", 0.8979, 0.6787, 0.2509], ["O", 0.4349, 0.1813, 0.8105], ["O", 0.0694, 0.9715, 0.6358], ["Al", 0.8138, 0.2918, 0.2998], ["O", 0.6783, 0.8953, 0.8917], ["Al", 0.8288, 0.845, 0.3876], ["N", 0.7768, 0.5991, 0.7498], ["O", 0.5425, 0.4729, 0.2488], ["N", 0.9892, 0.8932, 0.4199], ["Al", 0.6359, 0.6444, 0.744], ["O", 0.5689, 0.9237, 0.3713], ["O", 0.1163, 0.6762, 0.461], ["Al", 0.151, 0.3569, 0.6372], ["Mg", 0.1298, 0.828, 0.4102], ["O", 0.4282, 0.0295, 0.9053], ["Al", 0.4822, 0.2239, 0.5651], ["O", 0.0685, 0.1973, 0.6016], ["O", 0.2634, 0.2115, 0.7422], ["O", 0.4396, 0.6639, 0.2158], ["N", 0.3672, 0.2884, 0.542], ["O", 0.9367, 0.4726, 0.2867], ["O", 0.917, 0.2675, 0.8826], ["O", 0.1065, 0.7387, 0.5811], ["Al", 0.3282, 0.0307, 0.8488], ["Mg", 0.7958, 0.3353, 0.5063], ["N", 0.1626, 0.0372, 0.8646], ["O", 0.9295, 0.2195, 0.2925], ["O", 0.9372, 0.0892, 0.7986], ["Mg", 0.7093, 0.4826, 0.6746], ["Al", 0.9504, 0.0785, 0.3188], ["Al", 0.2155, 0.6713, 0.5965], ["Al", 0.5786, 0.3741, 0.2932], ["O", 0.2575, 0.3972, 0.2707], ["Al", 0.6823, 0.738, 0.6124], ["O", 0.7117, 0.8059, 0.7833], ["O", 0.1966, 0.3709, 0.8177], ["Al", 0.5575, 0.8389, 0.4319], ["O", 0.7937, 0.66, 0.6301], ["Mg", 0.8674, 0.8909, 0.5152], ["Al", 0.7786, 0.2727, 0.8463], ["O", 0.8334, 0.6997, 0.5193], ["N", 0.2363, 0.882, 0.2444], ["Al", 0.4428, 0.4308, 0.5935], ["Al", 0.4467, 0.2997, 0.7593], ["O", 0.1616, 0.566, 0.8548], ["O", 0.298, 0.0081, 0.3518], ["Al", 0.6061, 0.8452, 0.3163], ["O", 0.5458, 0.9221, 0.2708], ["Mg", 0.1447, 0.1672, 0.8077], ["Al", 0.1625, 0.9264, 0.3029], ["Mg", 0.7716, 0.4026, 0.758], ["Mg", 0.6481, 0.2032, 0.6724], ["O", 0.8676, 0.0162, 0.6949], ["Mg", 0.6921, 0.0454, 0.5583], ["N", 0.5735, 0.5996, 0.5607], ["Mg", 0.4121, 0.5998, 0.5076], ["O", 0.0658, 0.3213, 0.7003], ["O", 0.6847, 0.7757, 0.4319], ["Mg", 0.8896, 0.1938, 0.7377], ["Mg", 0.9853, 0.6569, 0.5178], ["O", 0.2575, 0.19, 0.4295], ["Al", 0.3718, 0.1742, 0.3832], ["Al", 0.4333, 0.5393, 0.2619], ["Al", 0.881, 0.596, 0.3131], ["Al", 0.9688, 0.7292, 0.7567], ["N", 0.2719, 0.597, 0.7437], ["Mg", 0.5153, 0.0709, 0.7693], ["N", 0.6273, 0.2322, 0.2813], ["N", 0.7094, 0.4934, 0.3467], ["Mg", 0.3964, 0.9584, 0.6367], ["Al", 0.3061, 0.5734, 0.8128], ["Mg", 0.2767, 0.7878, 0.7305], ["Al", 0.2982, 0.7746, 0.4802], ["O", 0.6986, 0.6398, 0.8712], ["O", 0.0525, 0.7496, 0.3349], ["Al", 0.5127, 0.0726, 0.4664], ["N", 0.9865, 0.6934, 0.8272], ["Mg", 0.1976, 0.1147, 0.5774], ["O", 0.5356, 0.1893, 0.4083], ["Mg", 0.8886, 0.8424, 0.2599], ["O", 0.4906, 0.6462, 0.3238], ["Al", 0.7328, 0.5568, 0.569], ["Al", 0.3319, 0.3352, 0.4778], ["Al", 0.9635, 0.2958, 0.3973], ["O", 0.4789, 0.4762, 0.4452], ["O", 0.9592, 0.3367, 0.464], ["O", 0.5818, 0.3031, 0.7202], ["O", 0.3585, 0.9891, 0.7113], ["N", 0.7829, 0.9206, 0.5885], ["O", 0.3341, 0.761, 0.6487], ["Mg", 0.9046, 0.3924, 0.6079], ["O", 0.063, 0.0163, 0.2896], ["O", 0.3541, 0.0849, 0.602], ["Mg", 0.8159, 0.0634, 0.8609], ["O", 0.8478, 0.4886, 0.559], ["O", 0.018, 0.9089, 0.7476], ["N", 0.7931, 0.8918, 0.3205], ["Mg", 0.6751, 0.5894, 0.4695], ["O", 0.4581, 0.6903, 0.8457], ["O", 0.6558, 0.0972, 0.836], ["Mg", 0.103, 0.4312, 0.294], ["Mg", 0.3961, 0.6347, 0.6766], ["O", 0.608, 0.7291, 0.6807], ["O", 0.8526, 0.2363, 0.5603], ["O", 0.5844, 0.1898, 0.5201], ["Mg", 0.5051, 0.0337, 0.3246], ["O", 0.0285, 0.0841, 0.5025], ["Mg", 0.668, 0.954, 0.6743], ["Mg", 0.3068, 0.6314, 0.3577], ["Mg", 0.0071, 0.7673, 0.6382], ["O", 0.6812, 0.0974, 0.7272], ["O", 0.123, 0.4446, 0.3742], ["O", 0.4795, 0.4806, 0.7594], ["Al", 0.1548, 0.7187, 0.8394], ["O", 0.9869, 0.1439, 0.3876], ["N", 0.375, 0.6934, 0.4365], ["O", 0.2327, 0.6357, 0.2844], ["Mg", 0.5232, 0.5104, 0.3699], ["O", 0.3211, 0.7028, 0.5402], ["O", 0.0669, 0.6999, 0.7065], ["O", 0.2259, 0.4098, 0.4955], ["Al", 0.7028, 0.3647, 0.398], ["O", 0.5961, 0.0435, 0.6242], ["Mg", 0.202, 0.0325, 0.7028], ["Mg", 0.5021, 0.9034, 0.8668], ["O", 0.7456, 0.4505, 0.4581], ["O", 0.8075, 0.2906, 0.3719], ["Mg", 0.0848, 0.6745, 0.2544], ["Mg", 0.0242, 0.2554, 0.5256], ["Mg", 0.3694, 0.7951, 0.2399], ["O", 0.6029, 0.9759, 0.4801], ["Al", 0.9424, 0.0277, 0.6297], ["Al", 0.0493, 0.3856, 0.8385], ["N", 0.3378, 0.4388, 0.6476], ["Mg", 0.1524, 0.5092, 0.4515], ["H", 0.2462, 0.9443, 0.2127], ["H", 0.2588, 0.3116, 0.2784], ["H", 0.5242, 0.705, 0.1945], ["H", 0.6011, 0.1885, 0.244], ["H", 0.0773, 0.9378, 0.8612], ["H", 0.5022, 0.119, 0.9178], ["H", 0.6163, 0.3525, 0.8516], ["H", 0.1612, 0.0672, 0.903]]}, "definitions": "The barrier for holes is the channel's valence edge less the insulator's, and that for electrons is the insulator's conduction edge less the channel's. By our own rule, the glass's valence edge passes over one filled level for every 20 anions, which in oxides usually puts it 0.2 to 0.7 eV under the highest, and with nitrogen can put it further. Its conduction edge passes over up to as many empty levels that are spread over fewer than ten atoms.", "run_times": ["r²SCAN and HSE06 on the channel in our DFT code, 2 runs (3 to 12 atoms): 22 to 28 s each on 16 vCPUs (AMD EPYC, Intel Xeon).", "melt, quench and vibrations of the glass with PET-MAD, 6 runs (128 atoms): 2,380 to 2,779 s each on 4 vCPUs (AMD EPYC).", "r²SCAN relaxation of the glass in our DFT code, 6 runs (128 atoms): 133 to 356 s each on 16 vCPUs (AMD EPYC).", "levels of the glass in our DFT code, once with HSE06 and twice with dielectric-dependent PBE0, 6 runs (128 atoms): 205 to 365 s each on 16 vCPUs (AMD EPYC, Intel Xeon).", "melt and quench of the film with PET-MAD, 16 runs (157 atoms): 1,321 to 4,149 s each on 4 vCPUs (AMD EPYC, Intel Xeon).", "relaxation of the sheet on the film with PET-MAD and D3, 16 runs (193 atoms): 454 to 934 s each on 4 vCPUs (AMD EPYC, Intel Xeon).", "r²SCAN+rVV10 relaxation of the stack in our DFT code, 16 runs (193 atoms): 60 to 250 s each on 16 vCPUs (AMD EPYC, Intel Xeon)."]}